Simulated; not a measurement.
{"formula": "NaYTiO4", "space_group": "Pbcm", "property": "infrared spectrum", "method": {"name": "r²SCAN, from the harmonic vibrations at Γ and the Born charges", "program": "dft", "known_error": "In our tests of r²SCAN on 200 measured infrared and Raman lines of 41 crystals, half of the frequencies were within 1.6% and nine in ten within 7%, soft ones worst, but no intensity was compared with a measurement."}, "notes": ["By symmetry, the optical modes are 12Ag + 14B1g + 9B2g + 7B3g, seen in Raman spectra alone; 8B1u + 13B2u + 11B3u, seen in infrared spectra alone; and 7Au, seen in neither.", "Only a few kinds of bond are examined in naming a mode's motion, so it may also stretch others.", "The lines are at their harmonic, transverse frequencies, and a negative one is imaginary. Stability away from Γ wasn't calculated. Intensities are areas, averaged over directions and for a mole of the formula as it's written. A relative one has the largest as 100, and is null where symmetry forbids the line. Brackets give the direction of the field that is absorbed. Only the main shares of the kinetic energy are given.", "The remaining notes are on the crystal's structure and ground state.", "The gap in r²SCAN is typically 20 to 30% too narrow, by our tests."], "values": {"infrared_active_lines": 32, "strongest_line_cm-1": null, "as_calculated_for_the_unstable_structure": {"strongest_line_cm-1": 318, "its_intensity_km_per_mol": 1823, "total_intensity_km_per_mol": 7282, "highest_polar_longitudinal_frequency_cm-1": 916, "lines": [{"frequency_cm-1": -103, "symmetry": "Au", "relative_intensity": null, "raman_active": false, "kinetic_energy": "O 68%, Y 31%"}, {"frequency_cm-1": -60, "symmetry": "B1u (∥ c)", "relative_intensity": 22, "raman_active": false, "kinetic_energy": "O 73%, Y 26%"}, {"frequency_cm-1": 27, "symmetry": "B2g", "relative_intensity": null, "raman_active": true, "kinetic_energy": "Y 74%, O 19%"}, {"frequency_cm-1": 54, "symmetry": "B3g", "relative_intensity": null, "raman_active": true, "kinetic_energy": "Y 60%, O 38%"}, {"frequency_cm-1": 88, "symmetry": "B1u (∥ c)", "relative_intensity": 9, "raman_active": false, "kinetic_energy": "Na 87%"}, {"frequency_cm-1": 95, "symmetry": "B1g", "relative_intensity": null, "raman_active": true, "kinetic_energy": "Ti 31%, Y 30%, O 27%"}, {"frequency_cm-1": 99, "symmetry": "Au", "relative_intensity": null, "raman_active": false, "kinetic_energy": "Na 94%"}, {"frequency_cm-1": 103, "symmetry": "B2u (∥ b)", "relative_intensity": 4, "raman_active": false, "kinetic_energy": "Na 81%"}, {"frequency_cm-1": 112, "symmetry": "B2g", "relative_intensity": null, "raman_active": true, "kinetic_energy": "Na 47%, O 36%, Ti 17%"}, {"frequency_cm-1": 120, "symmetry": "Ag", "relative_intensity": null, "raman_active": true, "kinetic_energy": "Na 94%"}, {"frequency_cm-1": 122, "symmetry": "B2g", "relative_intensity": null, "raman_active": true, "kinetic_energy": "Na 49%, O 45%"}, {"frequency_cm-1": 134, "symmetry": "B3g", "relative_intensity": null, "raman_active": true, "kinetic_energy": "Na 80%, O 16%"}, {"frequency_cm-1": 135, "symmetry": "B1g", "relative_intensity": null, "raman_active": true, "kinetic_energy": "Na 84%"}, {"frequency_cm-1": 143, "symmetry": "B1u (∥ c)", "relative_intensity": 0, "raman_active": false, "kinetic_energy": "O 99%"}, {"frequency_cm-1": 155, "symmetry": "B3u (∥ a)", "relative_intensity": 3, "raman_active": false, "kinetic_energy": "Na 48%, O 27%, Y 19%"}, {"frequency_cm-1": 157, "symmetry": "B2g", "relative_intensity": null, "raman_active": true, "kinetic_energy": "O 82%"}, {"frequency_cm-1": 158, "symmetry": "Ag", "relative_intensity": null, "raman_active": true, "kinetic_energy": "Ti 50%, O 38%"}, {"frequency_cm-1": 162, "symmetry": "B3u (∥ a)", "relative_intensity": 0, "raman_active": false, "kinetic_energy": "Na 92%"}, {"frequency_cm-1": 165, "symmetry": "B2u (∥ b)", "relative_intensity": 0, "raman_active": false, "kinetic_energy": "Na 45%, O 21%, Ti 19%"}, {"frequency_cm-1": 170, "symmetry": "Ag", "relative_intensity": null, "raman_active": true, "kinetic_energy": "O 79%"}, {"frequency_cm-1": 173, "symmetry": "B1g", "relative_intensity": null, "raman_active": true, "kinetic_energy": "Y 63%, O 17%"}, {"frequency_cm-1": 175, "symmetry": "Au", "relative_intensity": null, "raman_active": false, "kinetic_energy": "O 56%, Y 40%"}, {"frequency_cm-1": 176, "symmetry": "B1u (∥ c)", "relative_intensity": 0, "raman_active": false, "kinetic_energy": "O 67%, Y 18%"}, {"frequency_cm-1": 177, "symmetry": "B2u (∥ b)", "relative_intensity": 3, "raman_active": false, "kinetic_energy": "Y 86%"}, {"frequency_cm-1": 181, "symmetry": "B1g", "relative_intensity": null, "raman_active": true, "kinetic_energy": "Na 62%, Y 21%"}, {"frequency_cm-1": 182, "symmetry": "Ag", "relative_intensity": null, "raman_active": true, "kinetic_energy": "Y 83%"}, {"frequency_cm-1": 190, "symmetry": "B2u (∥ b)", "relative_intensity": 0, "raman_active": false, "kinetic_energy": "Na 30%, Ti 28%, O 27%"}, {"frequency_cm-1": 198, "symmetry": "B1g", "relative_intensity": null, "raman_active": true, "kinetic_energy": "Y 50%, O 23%, Ti 22%"}, {"frequency_cm-1": 203, "symmetry": "B3u (∥ a)", "relative_intensity": 0, "raman_active": false, "kinetic_energy": "O 44%, Y 38%"}, {"frequency_cm-1": 211, "symmetry": "Au", "relative_intensity": null, "raman_active": false, "kinetic_energy": "O 66%, Y 22%"}, {"frequency_cm-1": 214, "symmetry": "B3g", "relative_intensity": null, "raman_active": true, "kinetic_energy": "O 64%, Y 19%, Na 15%"}, {"frequency_cm-1": 221, "symmetry": "B3u (∥ a)", "relative_intensity": 3, "raman_active": false, "kinetic_energy": "Y 55%, O 24%"}, {"frequency_cm-1": 230, "symmetry": "Ag", "relative_intensity": null, "raman_active": true, "kinetic_energy": "Na 93%"}, {"frequency_cm-1": 241, "symmetry": "B2g", "relative_intensity": null, "raman_active": true, "kinetic_energy": "O 96%"}, {"frequency_cm-1": 241, "symmetry": "B3u (∥ a)", "relative_intensity": 7, "raman_active": false, "kinetic_energy": "O 33%, Na 29%, Y 27%"}, {"frequency_cm-1": 246, "symmetry": "B2u (∥ b)", "relative_intensity": 0, "raman_active": false, "kinetic_energy": "Ti 42%, Na 28%, O 25%"}, {"frequency_cm-1": 248, "symmetry": "B1g", "relative_intensity": null, "raman_active": true, "kinetic_energy": "Ti 42%, O 31%, Na 22%"}, {"frequency_cm-1": 257, "symmetry": "B1u (∥ c)", "relative_intensity": 1, "raman_active": false, "kinetic_energy": "O 55%, Ti 35%"}, {"frequency_cm-1": 259, "symmetry": "B2u (∥ b)", "relative_intensity": 0, "raman_active": false, "kinetic_energy": "O 75%, Ti 16%"}, {"frequency_cm-1": 274, "symmetry": "B1g", "relative_intensity": null, "raman_active": true, "kinetic_energy": "O 75%"}, {"frequency_cm-1": 277, "symmetry": "B2g", "relative_intensity": null, "raman_active": true, "kinetic_energy": "O 52%, Ti 32%"}, {"frequency_cm-1": 281, "symmetry": "Ag", "relative_intensity": null, "raman_active": true, "kinetic_energy": "Y 77%"}, {"frequency_cm-1": 294, "symmetry": "B3g", "relative_intensity": null, "raman_active": true, "kinetic_energy": "O 83%"}, {"frequency_cm-1": 306, "symmetry": "Ag", "relative_intensity": null, "raman_active": true, "kinetic_energy": "O 92%"}, {"frequency_cm-1": 318, "symmetry": "B2u (∥ b)", "relative_intensity": 100, "raman_active": false, "kinetic_energy": "O 63%, Ti 26%"}, {"frequency_cm-1": 319, "symmetry": "B1g", "relative_intensity": null, "raman_active": true, "kinetic_energy": "O 65%, Ti 31%"}, {"frequency_cm-1": 323, "symmetry": "B1u (∥ c)", "relative_intensity": 65, "raman_active": false, "kinetic_energy": "O 72%, Ti 24%"}, {"frequency_cm-1": 325, "symmetry": "B2g", "relative_intensity": null, "raman_active": true, "kinetic_energy": "O 74%, Ti 21%"}, {"frequency_cm-1": 326, "symmetry": "Au", "relative_intensity": null, "raman_active": false, "kinetic_energy": "O 97%"}, {"frequency_cm-1": 335, "symmetry": "B3g", "relative_intensity": null, "raman_active": true, "kinetic_energy": "O 90%"}, {"frequency_cm-1": 343, "symmetry": "B2u (∥ b)", "relative_intensity": 0, "raman_active": false, "kinetic_energy": "O 83%"}, {"frequency_cm-1": 355, "symmetry": "B3u (∥ a)", "relative_intensity": 1, "raman_active": false, "kinetic_energy": "O 92%"}, {"frequency_cm-1": 375, "symmetry": "Au", "relative_intensity": null, "raman_active": false, "kinetic_energy": "O 99%"}, {"frequency_cm-1": 379, "symmetry": "Ag", "relative_intensity": null, "raman_active": true, "kinetic_energy": "O 99%"}, {"frequency_cm-1": 391, "symmetry": "B1g", "relative_intensity": null, "raman_active": true, "kinetic_energy": "O 88%"}, {"frequency_cm-1": 398, "symmetry": "B3g", "relative_intensity": null, "raman_active": true, "kinetic_energy": "O 93%"}, {"frequency_cm-1": 422, "symmetry": "B3u (∥ a)", "relative_intensity": 9, "raman_active": false, "kinetic_energy": "O 89%"}, {"frequency_cm-1": 459, "symmetry": "Ag", "relative_intensity": null, "raman_active": true, "kinetic_energy": "Ti 73%, O 21%"}, {"frequency_cm-1": 464, "symmetry": "Au", "relative_intensity": null, "raman_active": false, "kinetic_energy": "Ti 87%"}, {"frequency_cm-1": 464, "symmetry": "B3u (∥ a)", "relative_intensity": 5, "raman_active": false, "kinetic_energy": "Ti 66%, O 24%"}, {"frequency_cm-1": 465, "symmetry": "B2u (∥ b)", "relative_intensity": 6, "raman_active": false, "kinetic_energy": "O 93%"}, {"frequency_cm-1": 470, "symmetry": "B3g", "relative_intensity": null, "raman_active": true, "kinetic_energy": "Ti 79%, O 15%"}, {"frequency_cm-1": 479, "symmetry": "B1g", "relative_intensity": null, "raman_active": true, "kinetic_energy": "O 96%"}, {"frequency_cm-1": 507, "symmetry": "B3u (∥ a)", "relative_intensity": 12, "raman_active": false, "kinetic_energy": "O 61%, Ti 34%"}, {"frequency_cm-1": 512, "symmetry": "Ag", "relative_intensity": null, "raman_active": true, "kinetic_energy": "O 91%"}, {"frequency_cm-1": 530, "symmetry": "Ag", "relative_intensity": null, "raman_active": true, "kinetic_energy": "O 79%, Ti 16%"}, {"frequency_cm-1": 532, "symmetry": "B2g", "relative_intensity": null, "raman_active": true, "kinetic_energy": "O 99%", "motion": "stretches Ti–O"}, {"frequency_cm-1": 532, "symmetry": "B1u (∥ c)", "relative_intensity": 2, "raman_active": false, "kinetic_energy": "O 99%", "motion": "stretches Ti–O"}, {"frequency_cm-1": 536, "symmetry": "B2u (∥ b)", "relative_intensity": 3, "raman_active": false, "kinetic_energy": "O 99%"}, {"frequency_cm-1": 559, "symmetry": "B1g", "relative_intensity": null, "raman_active": true, "kinetic_energy": "O 99%"}, {"frequency_cm-1": 592, "symmetry": "B1u (∥ c)", "relative_intensity": 43, "raman_active": false, "kinetic_energy": "O 97%", "motion": "stretches Ti–O"}, {"frequency_cm-1": 592, "symmetry": "B2g", "relative_intensity": null, "raman_active": true, "kinetic_energy": "O 97%", "motion": "stretches Ti–O"}, {"frequency_cm-1": 593, "symmetry": "B3u (∥ a)", "relative_intensity": 28, "raman_active": false, "kinetic_energy": "O 93%"}, {"frequency_cm-1": 627, "symmetry": "B2u (∥ b)", "relative_intensity": 36, "raman_active": false, "kinetic_energy": "O 97%", "motion": "stretches Ti–O"}, {"frequency_cm-1": 627, "symmetry": "B1g", "relative_intensity": null, "raman_active": true, "kinetic_energy": "O 97%", "motion": "stretches Ti–O"}, {"frequency_cm-1": 768, "symmetry": "B2u (∥ b)", "relative_intensity": 3, "raman_active": false, "kinetic_energy": "O 75%, Ti 25%", "motion": "stretches Ti–O"}, {"frequency_cm-1": 769, "symmetry": "B1g", "relative_intensity": null, "raman_active": true, "kinetic_energy": "O 75%, Ti 25%", "motion": "stretches Ti–O"}, {"frequency_cm-1": 840, "symmetry": "B3u (∥ a)", "relative_intensity": 32, "raman_active": false, "kinetic_energy": "O 78%, Ti 20%", "motion": "stretches Ti–O"}, {"frequency_cm-1": 848, "symmetry": "B1g", "relative_intensity": null, "raman_active": true, "kinetic_energy": "O 97%", "motion": "stretches Ti–O"}, {"frequency_cm-1": 848, "symmetry": "B2u (∥ b)", "relative_intensity": 0, "raman_active": false, "kinetic_energy": "O 97%", "motion": "stretches Ti–O"}, {"frequency_cm-1": 908, "symmetry": "Ag", "relative_intensity": null, "raman_active": true, "kinetic_energy": "O 75%, Ti 25%", "motion": "stretches Ti–O"}]}}, "structure": {"cell": {"a": 12.363, "b": 5.375, "c": 5.243}, "sites": [["Na", "4d", 0.0865, 0.0033, 0.25], ["Y", "4d", 0.3937, 0.0248, 0.25], ["Ti", "4d", 0.2366, 0.5089, 0.25], ["O", "4c", 0.2566, 0.25, 0], ["O", "4c", 0.7113, 0.25, 0], ["O", "4d", 0.0969, 0.5482, 0.25], ["O", "4d", 0.4355, 0.4305, 0.25]], "relaxed_in": "r²SCAN", "starting_structure": "a calculated one from the Materials Project"}, "ground_state": {"method": "r²SCAN", "program": "dft", "energy_above_hull_meV_per_atom": 21, "magnetic_order": "none"}, "notes_on_the_results": {"notes": ["No line or strength counts as a value, since the structure is unstable.", "The Born charges, as means over directions and each element's atoms, are 1.20 for Na, 3.49 for Y, 4.92 for Ti and −2.40 for O. A line's dipole needn't follow from the mean Born charges, since their principal values run from 3.86 to 5.54 for Ti and from −4.77 to −1.20 for O.", "An imaginary frequency means that in r²SCAN the crystal would distort along that vibration. Moving the atoms along the vibration at 103i cm⁻¹ would lower the space group to P2_12_12."]}, "run_times": {"this_property": ["r²SCAN DFPT Γ-point phonons, permittivity and Born charges with their ground state (28 atoms, 48 k-points, further k-points of its own for the field's response): 86 s on 16 vCPUs (AMD EPYC)."]}}